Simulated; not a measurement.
{"material": "PtGe on c-BN(001)", "family": "contacts to nitride semiconductors", "design": {"semiconductor": "c-BN", "face": "(001)", "contact": "PtGe"}, "name": "PtGe on c-BN(001)", "semiconductor": "c-BN", "semiconductor_face": "(001)", "contact": "PtGe", "contact_structure": "MnP type", "contact_space_group": "Pnma", "spin": "none, so any magnetic order is left out", "terminating_element": null, "segregated_element": null, "method": "Periodic cells of alternating semiconductor and contact, each with two interfaces and its own orientation of the contact, which takes the strain. The learned potential PET-MAD chose each cell's endings and arrangement. Our DFT code then relaxed all but the semiconductor's middle in r²SCAN (PAW, 480 eV). A barrier joins r²SCAN's Fermi level to the bulk's HSE06 band edges through the electrostatic potential in that middle, with spin–orbit coupling in the valence edge. It and the interface energy are means of the cell's two interfaces. The interface energy is against the bulk semiconductor and the strained contact, whose strain energy is the learned potential's, at the chemical potentials given, which are in the middle of any range that is left free, and against the pure element for any added atoms. That with no reservoir has each cell at the potentials that favour it least, of those that the two crystals allow. A relaxation has settled once its forces are under 0.12 eV/Å and the next step promises under 0.03 eV, or once they are under 0.35 eV/Å and two steps have gained under 0.03 eV.", "check_against_measurements": {"summary": "This method failed its comparison with measurements on such contacts. Against published electron barriers of 13 contacts on GaN and AlN, it was 1.16 eV off (root mean square), though studies of n-type and p-type layers differ by more than that among themselves. Within one study, the difference between two contacts was 1.00 eV off, which is worse than the 0.42 eV of predicting none. AlGaN₂, BN, most compounds and interface energies are unchecked. That comparison came before the search was made to favour stoichiometric faces, and a rerun of most of its cases was still worse than predicting none. The calculated gaps of GaN and AlN are 3.15 and 5.61 eV, against a measured 3.43 (Liu et al., MRS Proceedings) and 6.02 (Physical Review B 82, 075208, 2010). So these values are this method's, and aren't known to be a real contact's.", "properties": {}}, "notes": ["with one cell, the barrier is that of the arrangement found, and another search could give a different one", "every interface is clean and at 0 K; the search lets the outer 3 to 4 Å of each crystal mix, which for a reactive metal can take up most or all of the contact, as that may be only 11 Å thick", "the search is short and can miss the lowest arrangement, and the barriers have no image lowering or band bending", "the k-mesh is shifted to leave out the zone's centre, so states at a band's very edge aren't sampled; a negative barrier means that the Fermi level lies in the band, and its size is rough", "VASP supplied the band edges' small steps from the k-mesh to the true extrema, and the spin–orbit shift", "in choosing the cells, any more or less N than a stoichiometric face has was priced at whichever end of the semiconductor's range of chemical potentials favours it least"], "electron_barrier_eV": 3.14, "hole_barrier_eV": 2.64, "hse06_band_gap_eV": 5.78, "interface_energy_J_per_m2": 4.62, "interface_energy_with_no_reservoir_J_per_m2": 4.73, "values_are": "means over the cells", "cells_without_a_result": 0, "barrier_standard_error_eV": 0.27, "barrier_standard_error_is": "from the 0.27 eV by which such a contact's cells usually scatter", "chemical_potentials_against_the_elements_eV": {"B": -1.32, "N": -1.32, "Pt": -0.47, "Ge": -0.47}, "cells": [{"contact_face": "(010)", "contact_strains_percent": [-1.1, -6.7], "area_angstrom2": 32.6, "formula": "B48Ge17N48Pt16", "electron_barrier_eV": 3.14, "hole_barrier_eV": 2.64, "interface_energy_J_per_m2": 4.62, "rough_electron_barriers_at_the_semiconductors_upper_and_lower_faces_from_the_field_in_its_middle_eV": [3.07, 3.22], "k_mesh": [6, 6, 1], "largest_force_eV_per_angstrom": 0.252, "relaxation_settled": true, "thickest_mixed_layer_angstrom": 0.0, "contact_atoms": 33, "contact_atoms_over_3.6_angstrom_from_the_semiconductors": 21, "structure_from_the_learned_potential": {"lattice_angstrom": [[2.555, 5.11, 0.0], [-5.11, 2.555, 0.0], [-0.265, 0.901, 34.334]], "species": ["Pt", "Pt", "Ge", "Ge", "Pt", "Ge", "Pt", "Ge", "Ge", "B", "B", "B", "N", "N", "N", "N", "N", "B", "B", "B", "B", "B", "N", "N", "N", "N", "N", "B", "B", "B", "B", "B", "N", "N", "N", "N", "N", "B", "B", "B", "B", "B", "N", "N", "N", "N", "N", "B", "B", "B", "B", "B", "N", "N", "N", "N", "N", "B", "B", "B", "B", "B", "N", "N", "N", "N", "N", "B", "B", "B", "B", "B", "N", "N", "N", "N", "N", "B", "B", "B", "B", "B", "N", "N", "N", "N", "N", "B", "B", "B", "B", "B", "N", "N", "N", "N", "N", "B", "B", "B", "B", "B", "N", "N", "N", "Pt", "Ge", "Pt", "Ge", "Ge", "Pt", "Ge", "Pt", "Ge", "Pt", "Ge", "Pt", "Pt", "Ge", "Pt", "Ge", "Ge", "Pt", "Ge", "Pt", "Pt", "Ge", "Pt", "Ge"], "cartesian_positions_angstrom": [[1.192, 5.322, -13.211], [-0.627, 2.972, -12.819], [-1.272, 5.359, -12.916], [-4.007, 3.563, -12.901], [-2.548, 6.623, -11.227], [-0.94, 1.447, -10.926], [-2.642, 3.722, -10.707], [0.888, 3.829, -9.546], [-0.961, 6.422, -9.516], [-1.242, 3.813, -9.012], [-1.431, 1.302, -8.915], [-3.605, 3.844, -8.916], [-3.835, 5.057, -8.12], [1.27, 5.174, -8.104], [-3.828, 2.631, -8.105], [-1.28, 2.556, -8.099], [-1.277, 5.044, -8.099], [2.551, 5.118, -7.228], [-2.534, 5.125, -7.225], [-0.01, 5.109, -7.2], [0.011, 2.531, -7.198], [-2.554, 2.576, -7.173], [-2.555, 6.394, -6.333], [0.013, 3.823, -6.32], [-0.003, 1.275, -6.299], [-0.01, 6.397, -6.308], [-2.556, 3.845, -6.298], [-1.281, 6.392, -5.41], [1.281, 3.829, -5.416], [-3.834, 3.836, -5.396], [-1.279, 1.279, -5.398], [-1.271, 3.836, -5.405], [-3.841, 2.554, -4.506], [1.275, 5.105, -4.515], [-1.277, 2.559, -4.508], [-1.278, 5.114, -4.512], [-3.831, 5.115, -4.509], [0.001, 5.111, -3.609], [-2.556, 2.555, -3.609], [-2.555, 5.11, -3.607], [-0.006, 0.001, -3.605], [0.002, 2.556, -3.607], [0.0, 6.387, -2.71], [-2.555, 3.832, -2.71], [-2.555, 6.387, -2.71], [0.0, 1.278, -2.71], [0.0, 3.832, -2.71], [1.278, 3.832, -1.807], [-1.278, 1.278, -1.807], [-1.278, 3.832, -1.807], [-1.278, 6.387, -1.807], [-3.832, 3.832, -1.807], [1.278, 5.11, -0.903], [-1.278, 2.555, -0.903], [-1.278, 5.11, -0.903], [-3.832, 2.555, -0.903], [-3.832, 5.11, -0.903], [-2.555, 5.11, 0.0], [0.0, 0.0, 0.0], [0.0, 2.555, 0.0], [0.0, 5.11, 0.0], [-2.555, 2.555, 0.0], [-2.555, 6.387, 0.903], [0.0, 1.278, 0.903], [0.0, 3.832, 0.903], [0.0, 6.387, 0.903], [-2.555, 3.832, 0.903], [-1.278, 3.832, 1.807], [-1.278, 6.387, 1.807], [-3.832, 3.832, 1.807], [1.278, 3.832, 1.807], [-1.278, 1.278, 1.807], [-1.278, 5.11, 2.71], [-3.832, 2.555, 2.71], [-3.832, 5.11, 2.71], [1.278, 5.11, 2.71], [-1.278, 2.555, 2.71], [0.0, 2.555, 3.601], [-0.001, 5.111, 3.6], [-2.554, 2.561, 3.604], [-2.553, 5.112, 3.607], [0.002, -0.004, 3.607], [-0.007, 3.832, 4.501], [-2.561, 1.286, 4.51], [0.002, 1.269, 4.517], [-2.547, 3.843, 4.518], [-2.552, 6.383, 4.521], [-1.293, 1.263, 5.37], [1.263, 3.821, 5.386], [-1.268, 3.856, 5.405], [-3.817, 3.81, 5.401], [-1.266, 6.405, 5.422], [1.262, 5.087, 6.283], [1.259, 2.557, 6.31], [-1.285, 2.597, 6.314], [-3.814, 2.544, 6.346], [-1.249, 5.118, 6.356], [-0.023, 2.305, 7.006], [0.031, 5.265, 7.124], [-2.569, 7.603, 7.241], [-2.567, 5.138, 7.296], [-2.544, 2.68, 7.302], [-0.12, 1.258, 7.986], [-2.667, 6.386, 8.077], [-2.559, 3.907, 8.177], [-2.063, 1.165, 8.833], [-4.164, 4.354, 9.485], [-0.807, 3.833, 9.659], [-1.711, 6.251, 9.643], [-2.098, 2.496, 11.278], [-4.674, 2.76, 11.362], [0.68, 4.287, 11.514], [-2.716, 4.944, 11.627], [0.806, 1.98, 13.512], [-1.534, 1.116, 13.221], [-1.508, 6.311, 13.412], [-0.8, 3.944, 13.632], [-2.771, 4.901, 15.58], [-2.151, 2.516, 15.272], [-4.706, 2.68, 15.287], [0.679, 4.291, 15.553], [0.769, 1.978, 17.466], [-1.544, 1.127, 17.188], [-1.531, 6.335, 17.364], [-0.818, 3.96, 17.597], [-2.785, 4.95, 19.46], [-2.191, 2.54, 19.242], [-4.726, 2.696, 19.26], [0.641, 4.273, 19.564]]}, "structure_relaxed_in_r2scan": {"lattice_angstrom": [[2.555, 5.11, 0.0], [-5.11, 2.555, 0.0], [-0.067, 1.111, 34.003]], "species": ["Pt", "Pt", "Ge", "Ge", "Pt", "Ge", "Pt", "Ge", "Ge", "B", "B", "B", "N", "N", "N", "N", "N", "B", "B", "B", "B", "B", "N", "N", "N", "N", "N", "B", "B", "B", "B", "B", "N", "N", "N", "N", "N", "B", "B", "B", "B", "B", "N", "N", "N", "N", "N", "B", "B", "B", "B", "B", "N", "N", "N", "N", "N", "B", "B", "B", "B", "B", "N", "N", "N", "N", "N", "B", "B", "B", "B", "B", "N", "N", "N", "N", "N", "B", "B", "B", "B", "B", "N", "N", "N", "N", "N", "B", "B", "B", "B", "B", "N", "N", "N", "N", "N", "B", "B", "B", "B", "B", "N", "N", "N", "Pt", "Ge", "Pt", "Ge", "Ge", "Pt", "Ge", "Pt", "Ge", "Pt", "Ge", "Pt", "Pt", "Ge", "Pt", "Ge", "Ge", "Pt", "Ge", "Pt", "Pt", "Ge", "Pt", "Ge"], "cartesian_positions_angstrom": [[0.941, 5.152, -13.085], [-0.756, 2.779, -12.981], [-1.484, 5.133, -12.829], [-4.099, 3.417, -12.956], [-2.496, 6.707, -11.235], [-0.88, 1.452, -10.946], [-2.684, 3.678, -10.734], [0.916, 3.823, -9.558], [-0.937, 6.433, -9.502], [-1.265, 3.809, -9.031], [-1.402, 1.303, -8.936], [-3.634, 3.833, -8.928], [-3.842, 5.058, -8.142], [1.278, 5.167, -8.121], [-3.822, 2.623, -8.104], [-1.279, 2.566, -8.11], [-1.275, 5.045, -8.123], [2.552, 5.116, -7.244], [-2.542, 5.124, -7.247], [-0.002, 5.101, -7.223], [0.01, 2.53, -7.214], [-2.554, 2.576, -7.186], [-2.553, 6.392, -6.343], [0.011, 3.821, -6.323], [-0.002, 1.272, -6.307], [-0.009, 6.393, -6.318], [-2.544, 3.846, -6.304], [-1.28, 6.389, -5.422], [1.283, 3.834, -5.426], [-3.828, 3.838, -5.413], [-1.279, 1.274, -5.414], [-1.269, 3.836, -5.409], [-3.831, 2.557, -4.518], [1.282, 5.109, -4.514], [-1.276, 2.553, -4.514], [-1.276, 5.114, -4.512], [-3.832, 5.116, -4.516], [0.003, 5.11, -3.613], [-2.554, 2.555, -3.612], [-2.557, 5.11, -3.613], [0.005, -0.001, -3.613], [0.001, 2.556, -3.612], [0.0, 6.387, -2.71], [-2.555, 3.832, -2.71], [-2.555, 6.387, -2.71], [0.0, 1.278, -2.71], [0.0, 3.832, -2.71], [1.278, 3.832, -1.807], [-1.278, 1.278, -1.807], [-1.278, 3.832, -1.807], [-1.278, 6.387, -1.807], [-3.832, 3.832, -1.807], [1.278, 5.11, -0.903], [-1.278, 2.555, -0.903], [-1.278, 5.11, -0.903], [-3.832, 2.555, -0.903], [-3.832, 5.11, -0.903], [-2.555, 5.11, 0.0], [0.0, 0.0, 0.0], [0.0, 2.555, 0.0], [0.0, 5.11, 0.0], [-2.555, 2.555, 0.0], [-2.555, 6.387, 0.903], [0.0, 1.278, 0.903], [0.0, 3.832, 0.903], [0.0, 6.387, 0.903], [-2.555, 3.832, 0.903], [-1.278, 3.832, 1.807], [-1.278, 6.387, 1.807], [-3.832, 3.832, 1.807], [1.278, 3.832, 1.807], [-1.278, 1.278, 1.807], [-1.278, 5.11, 2.71], [-3.832, 2.555, 2.71], [-3.832, 5.11, 2.71], [1.278, 5.11, 2.71], [-1.278, 2.555, 2.71], [-0.002, 2.552, 3.611], [-0.001, 5.104, 3.606], [-2.554, 2.553, 3.615], [-2.554, 5.105, 3.618], [0.0, -0.01, 3.616], [-0.004, 3.828, 4.506], [-2.554, 1.274, 4.511], [-0.005, 1.266, 4.517], [-2.56, 3.835, 4.526], [-2.555, 6.379, 4.522], [-1.291, 1.26, 5.405], [1.262, 3.817, 5.409], [-1.273, 3.844, 5.416], [-3.836, 3.815, 5.43], [-1.263, 6.387, 5.429], [1.247, 5.077, 6.307], [1.248, 2.558, 6.319], [-1.296, 2.58, 6.315], [-3.814, 2.531, 6.336], [-1.256, 5.113, 6.346], [-0.042, 2.402, 7.116], [0.014, 5.155, 7.199], [-2.568, 7.599, 7.244], [-2.566, 5.142, 7.28], [-2.552, 2.654, 7.277], [-0.095, 1.236, 7.985], [-2.64, 6.38, 8.074], [-2.551, 3.886, 8.132], [-2.002, 1.17, 8.884], [-4.142, 4.311, 9.442], [-0.776, 3.802, 9.36], [-1.677, 6.283, 9.614], [-2.022, 2.567, 11.285], [-4.699, 2.772, 11.352], [0.721, 4.329, 11.268], [-2.7, 4.937, 11.445], [0.786, 1.988, 13.315], [-1.526, 1.104, 13.253], [-1.492, 6.37, 13.313], [-0.77, 3.963, 13.296], [-2.734, 4.995, 15.193], [-2.09, 2.599, 15.189], [-4.632, 2.748, 15.29], [0.755, 4.405, 15.218], [0.818, 2.03, 17.147], [-1.498, 1.185, 17.154], [-1.492, 6.396, 17.223], [-0.78, 4.016, 17.119], [-2.716, 5.006, 19.035], [-2.151, 2.64, 19.046], [-4.702, 2.751, 19.235], [0.689, 4.378, 19.118]]}}], "notes_on_the_results": {"notes": ["the search could add or remove atoms at the chemical potentials given, as if from a reservoir, and the interface energy includes what that gained; had the two crystals been their only source, with pure elements left over, the same cells would give 4.73 J/m², or less if those elements reacted in turn"]}, "run_times": ["structure search with the learned potential PET-MAD (129 atoms): 917 s on 16 vCPUs (AMD EPYC).", "r²SCAN relaxation in our DFT code (129 atoms): 163 s on 16 vCPUs (Intel Xeon).", "r²SCAN single point in our DFT code (129 atoms): 818 s on 16 vCPUs (Intel Xeon)."]}